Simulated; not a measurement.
{"formula": "PH4Cl", "space_group": "P4/nmm", "property": "effective masses", "method": {"name": "r²SCAN+rVV10 without spin–orbit coupling or phonons, as the bare bands' conductivity masses, averaged over each edge's carriers at 300 K", "program": "The DFT code and BoltzTraP2 26.3.1", "known_error": "We have no test on crystals of molecules, whose masses depend strongly on the functional, and whose real carriers often hop as small polarons."}, "notes": ["A carrier's mass is the harmonic mean over directions.", "The distance to the next band is the least at one k-point, among the states within 0.1 eV of the edge.", "The remaining notes are on the crystal's structure and ground state.", "In a crystal of molecules, the gap in r²SCAN+rVV10 was typically 35 to 45% narrower than by G₀W₀ in our tests."], "values": {"electron_mass_mₑ": 0.51, "electron_masses_by_direction_mₑ": {"in the ab plane": 0.47, "along c": 0.59}, "electron_density_of_states_mass_mₑ": 0.79, "effective_density_of_conduction_states_at_300_K_per_cm3": 1.7e+19, "conduction_bottom_at": "A", "distance_to_the_next_conduction_band_eV": 0.0, "hole_mass_mₑ": 2.1, "hole_masses_by_direction_mₑ": {"in the ab plane": 2.1, "along c": 2.1}, "hole_density_of_states_mass_mₑ": 8.8, "effective_density_of_valence_states_at_300_K_per_cm3": 6.6e+20, "valence_top_at": "A", "distance_to_the_next_valence_band_eV": 0.0}, "structure": {"origin_choice": 2, "cell": {"a": 5.724, "c": 4.162}, "sites": [["P", "2a", 0.75, 0.25, 0], ["H", "8i", 0.25, 0.5516, 0.1983], ["Cl", "2c", 0.25, 0.25, 0.6189]], "relaxed_in": "r²SCAN+rVV10", "starting_structure": "a calculated one, made by putting other elements into a structure from the Materials Project or the Crystallography Open Database and relaxing it with the learned potential PET-OMat"}, "ground_state": {"method": "r²SCAN+rVV10", "program": "dft", "energy_above_hull_meV_per_atom": 0, "magnetic_order": "none"}, "notes_on_the_results": {"notes": ["Two bands meet at the conduction bottom, to within 5 meV.", "Two bands meet at the valence top, to within 5 meV."]}, "run_times": {"this_property": ["r²SCAN+rVV10 single point with band energies (12 atoms, 72 k-points, bands at 48 k-points): 4 s on 4 vCPUs (Intel Xeon).", "r²SCAN+rVV10 single point with band energies, 5 runs (12 atoms, 72 k-points): from 5 s (bands at 253 k-points) to 9 s (bands at 320 k-points) on 16 vCPUs (Intel Xeon), summing to 31 s.", "BoltzTraP2, band interpolation and Boltzmann transport (12 atoms, 8 bands, 778 irreducible k-points): 27 s on 4 vCPUs (AMD EPYC).", "Together these used 10 vCPU-minutes."]}}